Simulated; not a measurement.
{"formula": "MgZn7O8", "space_group": "Cm", "property": "point defect", "of": {"defect": "Al on Zn's site", "site": ["Zn", "2a", 0.5832, 0, 0.6656]}, "method": {"name": "HSE06 supercell at one k-point, with the atoms held where r²SCAN left them after a search in PBEsol, and corrected for its size", "program": "VASP 6.6.1, with our DFT code for the band gap and the permittivities, and pydefect 0.10.1 for the correction", "known_error": "Twenty donors' levels were 0.13 eV from measured ones on average, but the eight deeper than 0.1 eV were 0.3 off and the worst 1.2."}, "notes": ["Charges from +1 to −1 were calculated, in a supercell of 64 atoms whose images lie 10.0 Å apart. There, at one mean-value k-point, away from Γ, VASP relaxed ten defect structures with PBEsol, and then, with r²SCAN, the best at each charge that the defect held. A relaxation stops, often at its first step in the second functional, once it is predicted to gain under 4 meV more in the first or 8 meV in the second, and that gain is counted. One that runs out of steps may have up to 50 meV left. The size correction (after Kumagai and Oba) uses a static permittivity of 8.2 to 9.1 by axis. Of three sites it is on the one that is lowest at a charge of +1, by 0.01 and 0.02 eV in PBEsol. Its other charges were started only there, and on another site its levels may differ. Of the five sites that Zn has, only three were calculated.", "A DX centre isn't ruled out, since the search has missed that deep state of charge −1 in other such donors. Only the nearest neighbours are listed, so longer bonds may be left out.", "The remaining notes are on the crystal's structure and ground state.", "The gap of an oxide of Zn, Cd, In or tetravalent Sn in r²SCAN is often half the real one."], "caution": "Some of these results are doubtful; see the notes after them.", "values": {"host_band_gap_eV": 2.82, "stable_charges": [1, 0], "transition_levels": [{"charges": "+1/0", "above_valence_band_eV": 2.77, "below_conduction_band_eV": 0.04, "kind": "shallow donor"}]}, "structure": {"cell": {"a": 10.398, "b": 6.478, "c": 7.649, "beta": 132.82}, "sites": [["Mg", "2a", 0, 0, 0], ["Zn", "2a", 0.0854, 0, 0.6678], ["Zn", "2a", 0.5023, 0, 0.0019], ["Zn", "2a", 0.5832, 0, 0.6656], ["Zn", "4b", 0.2499, 0.2514, 0.4994], ["Zn", "4b", 0.3349, 0.2482, 0.167], ["O", "2a", 0.1894, 0, 0.9999], ["O", "2a", 0.2754, 0, 0.6672], ["O", "2a", 0.6926, 0, 0.0006], ["O", "2a", 0.775, 0, 0.6682], ["O", "4b", 0.0245, 0.2493, 0.166], ["O", "4b", 0.441, 0.2505, 0.5001]], "relaxed_in": "r²SCAN", "starting_structure": "an ordered model of a disordered alloy, made by putting other elements into a structure from the Materials Project or the Crystallography Open Database and relaxing it with the learned potential PET-OMat"}, "ground_state": {"method": "r²SCAN", "program": "our DFT code", "energy_above_hull_meV_per_atom": 12, "magnetic_order": "none"}, "notes_on_the_results": {"notes": ["VASP then ran HSE06 on two of the defect's structures and on the perfect cell, with the atoms held. Those are the states that were stable in r²SCAN or might become so, and the hybrid hasn't tested any other charge. The valence-band top is the perfect cell's highest level, moved by r²SCAN's step from its k-point to the true top, and the gap of 2.8 eV is HSE06's by our DFT code.", "As the Fermi level rises through the gap, the defect's charge goes from +1 to 0. (+1/0) is shallow: no deeper state of its electron was found, and a hydrogen-like model with a calculated band mass of 0.23 free-electron masses binds it by roughly 0.044 eV. No negative state was found to be stable in the gap.", "Counting from the valence-band top, the study from r²SCAN's energies, in the same gap, has (+1/0) shallow, about 0.044 eV from the conduction-band bottom by a hydrogen-like model.", "At a charge of +1, it has 4 O at 1.79 Å, where Zn had 4 O at 1.97 Å.", "In HSE06 some of the charge is in a band at a charge of 0, so that state is left out.", "These further numbers aren't settled. A state at a charge of 0 isn't counted, since some of the charge is in a band. If it is counted, then by HSE06's own states, at +1 and 0, (+1/0) lies 0.50 eV inside the conduction band. The energy of so spread an electron depends on the cell. At its one k-point, the perfect crystal's lowest empty level lies 0.96 eV above the conduction-band bottom, and the electron gains up to 0.17 eV by exchange with itself.", "A shallow level's depth isn't the hybrid's own, since the model takes its mass and permittivity from the study in r²SCAN. HSE06 often makes so wide a gap too narrow, by a few tenths of an eV or, in the widest, by over 2 eV, so levels may lie further from one edge or both than is given, and one just inside the true gap may be missed."]}, "run_times": {"this_property": ["Our DFT code, r²SCAN single point (16 atoms, 45 k-points): 9 s on 4 vCPUs (AMD EPYC 9R45).", "Our DFT code, HSE06 single point (16 atoms, 45 k-points): 49 s on 16 vCPUs (Intel Xeon 6975P-C).", "Our DFT code, r²SCAN single point with band energies (16 atoms, 100 k-points, bands at 4 k-points): 26 s on 4 vCPUs (Intel Xeon 6975P-C).", "Our DFT code, r²SCAN DFPT Γ-point phonons, permittivity and Born charges with their ground state (16 atoms, 96 k-points, 336-point k-mesh for the density and further k-points of its own for the field's response): 19 min on 4 vCPUs (Intel Xeon Platinum 8488C).", "pydefect, finite-size charge corrections, 10 runs: 2 to 3 s each on 4 vCPUs, summing to 21 s.", "Its runs, timed or not, include those on the perfect crystal, and the semilocal search for the defect's structures."]}}